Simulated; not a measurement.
{"formula": "Ag3TcCl8", "space_group": "C222", "property": "Bader charges", "method": {"name": "r²SCAN+rVV10, with Bader's analysis of the density", "program": "our DFT code", "known_error": "In our tests on over 100 crystals, our DFT code's and VASP's mean charges of an element differed by 0.01 e in the median, and by about 0.3 e at most, in perchlorates, where our DFT code's match a calculation with all the electrons."}, "notes": ["A Bader charge is not an oxidation state: in a salt it's usually smaller, and in an alloy it also counts how the atoms share the space.", "Our own script averages the atoms' charges, and gives any maximum of the density on a bond between two like atoms of a non-metal or metalloid to those atoms.", "Electrons between the atoms, as in an electride, count as an atom's unless the density has a maximum there.", "The remaining notes are on the crystal's structure and ground state.", "Without a U, r²SCAN+rVV10 can turn an insulating oxide or halide with moments into a metal.", "r²SCAN+rVV10 can give a metal moments that are too large, or that the real one lacks, and can choose the wrong order."], "caution": "The crystal's structure or ground state is in some doubt; see the notes after the results.", "values": {"mean_charges_e": {"Ag": 0.72, "Tc": 1.72, "Cl": -0.48}, "mean_basin_volumes_Å3": {"Ag": 18.3, "Tc": 12.3, "Cl": 27.5}}, "structure": {"cell": {"a": 6.973, "b": 10.848, "c": 7.713}, "sites": [["Ag", "2a", 0, 0, 0], ["Ag", "4k", 0.25, 0.25, 0.762], ["Tc", "2d", 0, 0, 0.5], ["Cl", "4g", 0, 0.2312, 0], ["Cl", "4h", 0, 0.2197, 0.5], ["Cl", "8l", 0.242, -0.0034, 0.7126]], "relaxed_in": "r²SCAN+rVV10", "starting_structure": "a calculated one from the Alexandria database"}, "ground_state": {"method": "r²SCAN+rVV10", "program": "our DFT code", "energy_above_hull_meV_per_atom": 22, "magnetic_order": "ferromagnetic", "kind_of_order_is_decided_in_this_method": false}, "notes_on_the_results": {"notes": ["The remaining notes are on the crystal's structure and ground state.", "The magnetic order is undecided, since the lowest states are too close to rank with confidence."]}, "run_times": {"this_property": ["Our DFT code, r²SCAN+rVV10 single point with Bader charges (12 atoms, 384 k-points, spin-polarised): 1.8 min on 16 vCPUs (Intel Xeon)."]}}